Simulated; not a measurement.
{"formula": "Rb3Tl3SrBr8", "space_group": "R-3m", "property": "Bader charges", "method": {"name": "r²SCAN+rVV10, with Bader's analysis of the density", "program": "our DFT code", "known_error": "In our tests on over 100 crystals, our DFT code's and VASP's mean charges of an element differed by 0.01 e in the median, and by about 0.3 e at most, in perchlorates, where our DFT code's match a calculation with all the electrons."}, "notes": ["A Bader charge is not an oxidation state: in a salt it's usually smaller, and in an alloy it also counts how the atoms share the space.", "Our own script averages the atoms' charges, and gives any maximum of the density on a bond between two like atoms of a non-metal or metalloid to those atoms.", "The values leave out spin–orbit coupling.", "The remaining notes are on the crystal's structure and ground state.", "Without spin–orbit coupling, the gap in r²SCAN+rVV10 of a halide of Tl or Pb is typically about 10% too narrow.", "With spin–orbit coupling a gap in r²SCAN+rVV10 is usually too narrow, so it needn't be nearer the real one than the gap without."], "structure": {"cell": {"a": 9.384, "c": 23.75}, "sites": [["Rb", "9d", 0.5, 0, 0.5], ["Tl", "9e", 0.5, 0, 0], ["Sr", "3a", 0, 0, 0], ["Br", "6c", 0, 0, 0.2522], ["Br", "18h", 0.1531, 0.8469, 0.0741]], "relaxed_in": "r²SCAN+rVV10", "starting_structure": "a calculated one from the Alexandria database"}, "values": {"mean_charges_e": {"Rb": 0.84, "Tl": 0.68, "Sr": 1.58, "Br": -0.77}, "mean_basin_volumes_Å3": {"Rb": 29.1, "Tl": 33.7, "Sr": 19.4, "Br": 43.5}}, "ground_state": {"method": "r²SCAN+rVV10", "program": "our DFT code", "energy_above_hull_meV_per_atom": 40, "magnetic_order": "none"}, "notes_on_the_results": {"notes": ["The basins leave out 8% of the cell, where the density is under 0.001 electrons per bohr³."]}, "run_times": {"this_property": ["Our DFT code, r²SCAN+rVV10 single point with Bader charges (15 atoms, 4×4×4 k-mesh): 60 s on 4 vCPUs (Intel Xeon)."]}}